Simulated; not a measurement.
{"material": "amorphous SiO₂/largely crystalline HfO₂ with an oxide layer of 75% Zr and 25% Lu", "family": "dipole layers between amorphous silica and largely crystalline hafnia", "design": {"dopant": "Zr", "codopant": "Lu", "share": 25}, "added_cations_1e14_per_cm2": {"Lu": 1.81, "Zr": 5.44}, "method": "Learned potentials made this structure. NEP89 quenched the two films, and PET-MAD relaxed them, and then, with every mass set to 25 u, melted the middle of the stack at 5000 K, held it at 3200 K for 4.5 ps, cooled it to 1400 K in 9 ps and then to 100 K, and relaxed it. r²SCAN at 500 eV (PAW, Γ point, dipole correction) then relaxed it for up to 12 steps, towards 0.12 eV/Å. Atoms tagged 0 stayed where the potentials put them, and those tagged 2 moved as one body. The undoped stacks' and crystalline oxides' values were calculated beforehand in the DFT code, with the same PAW files. A threshold shift is the vacuum step of a blank, which is the same stack with a layer of HfO₂, less this stack's.", "check_against_measurements": "This method missed its check: for six elements, differences between mean shifts were 0.32 V off, where 0.25 was allowed and predicting no change gives 0.44. That supports a large change's direction, and not its size. The other quantities are unchecked. No measured shift was compared for Lu. No measured shift was compared for Zr.", "limits": "There is no silicon channel, gate metal or fixed charge, and the layer was put at the interface by hand. The potentials have no explicit long-range electrostatics. PET-MAD's energies favour large dipoles more than r²SCAN's do, so it probably exaggerates differences between layers. The slab's free faces can set its gap. The melt's height is fixed by an assumed volume for each oxide, which the added thickness mostly repeats.", "note": "This is one small glass. Its step scatters from glass to glass by 0.6 to 1.2 V, depending on the layer, so only the mean of many is a prediction. A state's shares are as the DFT code divides it among the atoms, and another division would give other shares.", "zero_of_the_shifts": "The blank only adds HfO₂ to HfO₂, which should shift nothing, yet its vacuum step lies 0.26 ± 0.05 V from that of the stack with no layer, for an unknown cause. So the zero of these shifts is unsure by about that much, and those from the blank were mostly more negative than the measured ones. This layer's mean shift is negative from the blank and positive from the stack with no layer, so the calculation doesn't show which way it moves a threshold.", "threshold_shift_of_all_cells_V": {"mean": -0.093, "standard_error": 0.061, "cells": 127, "mean_from_the_stack_with_no_layer": 0.165}, "r2SCAN": {"vacuum_step_hafnia_less_silica_eV": -1.369, "slab_gap_eV": 4.318, "highest_filled_state_shares": {"O": 0.9, "Si": 0.02, "Hf": 0.01, "Zr": 0.01, "Lu": 0.06}, "lowest_empty_state_shares": {"O": 0.4, "Si": 0.0, "Hf": 0.59, "Zr": 0.01, "Lu": 0.0}, "threshold_shift_V": 0.601, "largest_force_left_eV_per_angstrom": 0.079, "dopants": {"Lu": {"effective_coordination_number": 5.63, "oxygen_bond_angstrom": 2.226, "share_of_its_oxygens_on_Si": 0.42, "share_of_its_oxygens_on_Hf": 0.58}, "Zr": {"effective_coordination_number": 5.21, "oxygen_bond_angstrom": 2.067, "share_of_its_oxygens_on_Si": 0.38, "share_of_its_oxygens_on_Hf": 0.58}}, "Si_O_Si_bridges": 42, "oxygens_on_one_Si": 13, "O_O_bonds": 0}, "structure_from_the_learned_potentials": {"cell_angstrom": [10.5, 10.5, 29.0], "elements": "O Si Si O O Si Si O O Si O O O O O O Si Si O O O O O Si O O O O O Si O O Si Si Si O O O O O Si O Si O O Si O Si O O O O O O Si Si Si O Si O Si O O O O O Si Si Si O O O O O Hf O O O O O Hf O Hf O Hf O O O O Hf O O O O O Hf O Hf Hf O Hf O O Hf Hf O O O O Hf O O Hf O O Hf Hf O Hf Hf O Hf Hf O O O Hf O O O O Hf O Hf O O Hf Hf O O O O O O O O O O Zr O O O Lu O O Lu Zr O O Zr O O Zr Zr O O Zr", "tags": "10001001011011011111001100001111101001110010110010011001110010110010011122221221212122121122222112222121121211221221121211111121211221122211111111111111111111111111111", "positions_angstrom": [[0.728, 3.874, 10.502], [0.858, 0.258, 6.527], [0.683, 7.931, 6.179], [0.767, 7.976, 7.809], [1.022, 9.605, 14.956], [5.648, 7.048, 6.434], [1.409, 3.101, 6.592], [2.761, 6.809, 14.162], [6.904, 7.275, 5.382], [4.124, 2.063, 11.186], [3.538, 8.059, 12.024], [8.52, 2.298, 8.055], [5.084, 3.425, 11.165], [9.638, 9.278, 13.018], [2.857, 6.079, 7.899], [4.786, 0.897, 10.285], [3.958, 6.933, 13.146], [10.178, 8.802, 14.552], [8.549, 7.754, 11.23], [2.212, 8.905, 9.846], [10.346, 3.455, 6.334], [1.143, 9.414, 5.645], [6.184, 0.854, 14.526], [9.904, 8.622, 11.529], [4.306, 6.373, 5.778], [8.108, 4.556, 6.833], [7.948, 8.412, 7.466], [8.141, 2.042, 5.582], [6.593, 4.635, 16.748], [7.837, 2.671, 9.5], [9.43, 5.473, 11.657], [3.216, 4.159, 9.544], [5.343, 5.033, 11.209], [8.178, 8.204, 5.845], [6.194, 0.15, 10.517], [1.36, 10.481, 8.05], [1.685, 6.778, 5.651], [4.006, 1.584, 12.702], [6.371, 9.428, 9.46], [2.318, 6.382, 10.428], [8.206, 0.493, 6.135], [6.148, 6.028, 7.582], [6.264, 0.413, 16.13], [6.993, 0.261, 7.23], [10.279, 3.615, 13.072], [2.228, 7.854, 11.061], [1.627, 2.932, 8.179], [8.802, 3.104, 6.658], [10.195, 9.352, 10.042], [5.395, 8.51, 7.163], [6.852, 3.969, 9.084], [8.822, 3.156, 10.682], [4.849, 5.95, 9.938], [9.749, 0.4, 6.649], [2.838, 5.842, 6.305], [1.948, 3.208, 9.72], [8.234, 6.216, 10.832], [6.862, 5.586, 11.468], [6.639, 9.308, 7.898], [1.596, 1.596, 5.959], [9.984, 3.908, 11.541], [2.412, 4.269, 6.019], [6.249, 10.0, 11.991], [7.256, 1.309, 10.121], [9.667, 7.594, 5.656], [8.064, 9.692, 5.14], [3.34, 5.722, 9.384], [0.899, 9.18, 8.9], [7.376, 5.182, 8.15], [8.293, 6.034, 9.211], [10.476, 7.221, 14.666], [2.59, 2.057, 10.628], [4.667, 6.586, 22.048], [4.337, 8.335, 23.859], [3.188, 10.085, 23.433], [7.146, 4.836, 23.813], [8.737, 3.296, 18.118], [9.59, 8.338, 23.856], [7.188, 10.089, 21.854], [6.031, 1.311, 20.277], [0.524, 1.336, 22.327], [5.762, 10.083, 18.403], [5.781, 4.835, 22.335], [9.771, 1.877, 15.885], [3.191, 3.085, 23.431], [1.893, 4.841, 23.809], [6.061, 2.948, 18.435], [7.194, 6.58, 21.852], [7.678, 4.147, 14.442], [7.222, 10.09, 19.758], [4.664, 3.086, 22.04], [4.663, 10.088, 22.049], [9.915, 6.589, 22.044], [1.892, 1.336, 23.799], [9.589, 4.841, 23.86], [1.897, 10.135, 19.634], [3.376, 10.296, 18.112], [8.444, 6.586, 23.436], [5.779, 1.338, 22.338], [9.587, 1.331, 23.855], [8.442, 3.087, 23.442], [0.952, 10.269, 17.779], [1.939, 3.09, 21.847], [1.922, 2.926, 19.732], [4.672, 1.423, 18.698], [7.194, 3.086, 21.855], [1.115, 6.266, 17.864], [9.915, 3.09, 22.051], [0.719, 1.347, 20.184], [0.892, 2.993, 16.035], [9.909, 10.086, 22.038], [7.148, 8.335, 23.805], [9.969, 4.943, 18.376], [1.939, 10.083, 21.846], [1.943, 6.585, 21.847], [7.578, 2.941, 19.728], [7.318, 6.48, 19.689], [4.333, 1.34, 23.859], [4.981, 4.78, 18.103], [3.191, 6.585, 23.434], [3.576, 3.351, 18.534], [4.508, 8.362, 18.364], [1.957, 6.778, 19.689], [4.214, 5.521, 16.303], [0.957, 4.864, 20.114], [8.328, 9.165, 18.365], [0.53, 4.84, 22.332], [3.221, 8.49, 19.872], [1.896, 8.338, 23.804], [8.705, 6.544, 18.094], [0.743, 8.367, 20.161], [8.442, 10.085, 23.435], [7.145, 1.34, 23.814], [7.831, 7.86, 16.726], [3.756, 6.287, 18.869], [4.335, 4.831, 23.854], [0.528, 8.339, 22.328], [5.777, 8.337, 22.335], [6.24, 8.24, 20.237], [6.173, 7.096, 17.929], [5.995, 5.014, 19.996], [8.498, 1.132, 19.489], [0.895, 3.269, 17.996], [3.194, 1.321, 20.05], [9.11, 9.201, 15.762], [3.207, 8.17, 16.765], [7.51, 1.157, 16.772], [9.697, 4.517, 16.24], [2.452, 10.066, 16.199], [4.995, 3.637, 14.578], [7.699, 6.674, 15.155], [8.626, 4.859, 20.01], [9.566, 5.368, 14.245], [4.467, 5.522, 12.511], [3.851, 10.075, 14.573], [9.44, 0.333, 17.49], [4.222, 1.903, 14.616], [2.405, 1.697, 15.668], [5.32, 7.425, 13.921], [5.531, 9.5, 13.785], [4.901, 1.21, 16.584], [6.321, 9.281, 15.904], [2.38, 6.288, 16.039], [8.086, 3.157, 16.178], [0.81, 7.852, 11.826], [1.527, 4.664, 15.245], [6.054, 5.328, 14.963]]}, "structure_after_r2SCAN": {"cell_angstrom": [10.5, 10.5, 29.0], "elements": "O Si Si O O Si Si O O Si O O O O O O Si Si O O O O O Si O O O O O Si O O Si Si Si O O O O O Si O Si O O Si O Si O O O O O O Si Si Si O Si O Si O O O O O Si Si Si O O O O O Hf O O O O O Hf O Hf O Hf O O O O Hf O O O O O Hf O Hf Hf O Hf O O Hf Hf O O O O Hf O O Hf O O Hf Hf O Hf Hf O Hf Hf O O O Hf O O O O Hf O Hf O O Hf Hf O O O O O O O O O O Zr O O O Lu O O Lu Zr O O Zr O O Zr Zr O O Zr", "tags": "10001001011011011111001100001111101001110010110010011001110010110010011122221221212122121122222112222121121211221221121211111121211221122211111111111111111111111111111", "positions_angstrom": [[0.772, 3.87, 10.51], [0.858, 0.258, 6.527], [0.683, 7.931, 6.179], [0.767, 7.976, 7.809], [1.033, 9.783, 14.752], [5.648, 7.048, 6.434], [1.409, 3.101, 6.592], [2.747, 7.007, 14.042], [6.904, 7.275, 5.382], [4.194, 2.072, 11.112], [3.57, 8.143, 11.909], [8.52, 2.298, 8.055], [5.089, 3.478, 11.163], [9.629, 9.428, 12.884], [2.857, 6.079, 7.899], [4.874, 0.983, 10.131], [3.984, 7.075, 13.074], [10.191, 8.973, 14.399], [8.568, 7.758, 11.21], [2.218, 8.917, 9.811], [10.346, 3.455, 6.334], [1.143, 9.414, 5.645], [6.193, 0.925, 14.527], [9.898, 8.676, 11.463], [4.306, 6.373, 5.778], [8.108, 4.556, 6.833], [7.948, 8.412, 7.466], [8.141, 2.042, 5.582], [6.654, 4.74, 16.492], [7.868, 2.689, 9.503], [9.46, 5.48, 11.617], [3.235, 4.167, 9.528], [5.35, 5.083, 11.194], [8.178, 8.204, 5.845], [6.243, 0.189, 10.458], [1.36, 10.481, 8.05], [1.685, 6.778, 5.651], [4.17, 1.472, 12.587], [6.391, 9.422, 9.456], [2.314, 6.391, 10.424], [8.206, 0.493, 6.135], [6.148, 6.028, 7.582], [6.225, 0.461, 16.216], [6.993, 0.261, 7.23], [10.355, 3.666, 13.08], [2.226, 7.878, 11.027], [1.627, 2.932, 8.179], [8.802, 3.104, 6.658], [10.176, 9.392, 9.989], [5.395, 8.51, 7.163], [6.852, 3.969, 9.084], [8.858, 3.188, 10.675], [4.848, 5.981, 9.92], [9.749, 0.4, 6.649], [2.838, 5.842, 6.305], [1.979, 3.202, 9.711], [8.255, 6.229, 10.801], [6.88, 5.618, 11.438], [6.639, 9.308, 7.898], [1.596, 1.596, 5.959], [10.031, 3.91, 11.542], [2.412, 4.269, 6.019], [6.323, 10.073, 11.928], [7.354, 1.306, 10.116], [9.667, 7.594, 5.656], [8.064, 9.692, 5.14], [3.338, 5.734, 9.382], [0.899, 9.18, 8.9], [7.376, 5.182, 8.15], [8.315, 6.031, 9.188], [10.443, 7.395, 14.536], [2.638, 2.057, 10.616], [4.692, 6.777, 21.77], [4.362, 8.527, 23.581], [3.214, 10.277, 23.156], [7.171, 5.027, 23.535], [8.779, 3.411, 17.846], [9.615, 8.53, 23.579], [7.214, 10.281, 21.576], [6.031, 1.434, 20.004], [0.55, 1.527, 22.049], [5.889, 10.346, 17.948], [5.806, 5.026, 22.057], [9.774, 1.981, 15.635], [3.216, 3.277, 23.153], [1.919, 5.033, 23.532], [6.093, 3.163, 18.262], [7.22, 6.771, 21.574], [7.697, 4.254, 14.179], [7.251, 10.268, 19.477], [4.69, 3.277, 21.762], [4.688, 10.28, 21.771], [9.941, 6.781, 21.766], [1.917, 1.527, 23.522], [9.614, 5.033, 23.582], [1.945, 10.316, 19.399], [3.465, 10.447, 17.948], [8.47, 6.778, 23.159], [5.805, 1.53, 22.06], [9.612, 1.523, 23.577], [8.468, 3.278, 23.164], [0.992, 10.425, 17.578], [1.964, 3.281, 21.569], [1.909, 3.122, 19.434], [4.658, 1.683, 18.492], [7.22, 3.278, 21.577], [1.1, 6.439, 17.616], [9.94, 3.281, 21.773], [0.729, 1.538, 19.91], [0.894, 3.138, 15.673], [9.934, 10.278, 21.76], [7.173, 8.527, 23.527], [9.99, 5.075, 18.07], [1.964, 10.274, 21.568], [1.969, 6.777, 21.569], [7.651, 3.108, 19.465], [7.371, 6.675, 19.427], [4.359, 1.532, 23.581], [5.072, 4.98, 17.848], [3.216, 6.776, 23.157], [3.615, 3.568, 18.312], [4.534, 8.508, 18.141], [1.955, 6.958, 19.42], [4.341, 5.694, 16.037], [0.963, 5.033, 19.838], [8.356, 9.277, 18.158], [0.555, 5.032, 22.054], [3.243, 8.629, 19.646], [1.921, 8.529, 23.526], [8.739, 6.679, 17.815], [0.758, 8.548, 19.896], [8.468, 10.277, 23.158], [7.17, 1.532, 23.536], [7.868, 7.986, 16.475], [3.729, 6.47, 18.518], [4.361, 5.023, 23.576], [0.554, 8.531, 22.051], [5.802, 8.529, 22.057], [6.195, 8.466, 19.934], [6.202, 7.202, 17.707], [6.008, 5.264, 19.754], [8.542, 1.28, 19.28], [0.937, 3.417, 17.665], [3.185, 1.534, 19.817], [9.121, 9.391, 15.592], [3.216, 8.339, 16.588], [7.528, 1.311, 16.626], [9.726, 4.631, 15.957], [2.452, 10.219, 16.015], [5.04, 3.73, 14.353], [7.732, 6.794, 14.912], [8.645, 5.016, 19.723], [9.514, 5.572, 14.05], [4.505, 5.631, 12.494], [3.863, 10.18, 14.5], [9.48, 0.49, 17.259], [4.282, 2.005, 14.482], [2.411, 1.83, 15.448], [5.347, 7.561, 13.825], [5.566, 9.654, 13.712], [4.882, 1.442, 16.435], [6.342, 9.34, 15.766], [2.468, 6.414, 15.92], [8.1, 3.232, 15.891], [0.796, 7.897, 11.771], [1.69, 4.81, 15.094], [6.069, 5.439, 14.699]]}, "run_times": ["melt and quench of 2 cells with the learned potential PET-MAD, 64 runs (167 atoms): 2,313 to 8,141 s each on 4 vCPUs (AMD EPYC, Intel Xeon).", "r²SCAN relaxation, 128 runs (167 atoms): 123 to 738 s each on 16 vCPUs (AMD EPYC, Intel Xeon).", "HSE06 single point, 4 runs (167 atoms): 659 to 696 s each on 16 vCPUs (AMD EPYC)."]}